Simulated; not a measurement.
{"material": "amorphous SiO₂/largely crystalline HfO₂ with an oxide layer of Ho, at 10.9×10¹⁴ cations/cm²", "family": "thinner and thicker dipole layers between amorphous silica and largely crystalline hafnia", "design": {"dopant": "Ho", "codopant": null, "share": 50, "cations": 12}, "added_cations_1e14_per_cm2": {"Ho": 10.88}, "method": "Learned potentials made this structure. NEP89 quenched the two films, and PET-MAD relaxed them, and then, with every mass set to 25 u, melted the middle of the stack at 5000 K, held it at 3200 K for 4.5 ps, cooled it to 1400 K in 9 ps and then to 100 K, and relaxed it. r²SCAN in our DFT code at 500 eV (PAW, Γ point, dipole correction) then relaxed it for up to 12 steps, towards 0.12 eV/Å. Atoms tagged 0 stayed where the potentials put them, and those tagged 2 moved as one body. The undoped stacks' and crystalline oxides' values were calculated beforehand in our DFT code, with the same PAW files. A threshold shift is the vacuum step of a blank, which is the same stack with a layer of HfO₂, less this stack's. The learned potential is poor for open 4f shells, so it melted Y in place of Ho, and only the DFT relaxation tells the two apart. There Ho is trivalent, with its 4f electrons held in the core, so their levels are left out of the gap. The blank's layer has as many cations as this one. What HSE06 adds to the blank is taken from a blank with eight. No cell was tested for whether bonds still join the silica to the hafnia.", "check_against_measurements": "At this dose the method failed its check. With La, Al and Y, mean shifts from the blank were 0.37 V off, where predicting no shift gives 0.29, though the three came out in the measured order. From the stack with no layer, which wasn't the check's zero, they were 0.20 V off. The measured values were interpolated or scaled from other doses, and the other elements and quantities are unchecked at this one. No measured shift was compared for Ho.", "limits": "There is no silicon channel, gate metal or fixed charge, and the layer was put at the interface by hand. The potentials have no explicit long-range electrostatics. PET-MAD's energies favour large dipoles more than r²SCAN's do, so it probably exaggerates differences between layers. The slab's free faces can set its gap. The melt's height is fixed by an assumed volume for each oxide, which the added thickness mostly repeats.", "note": "This is one small glass. Its step scatters from glass to glass by 0.6 to 1.2 V, depending on the layer, so only the mean of many is a prediction. A state's shares are as our DFT code divides it among the atoms, and another division would give other shares.", "caution": "Some of these results are doubtful; see the notes after them.", "zero_of_the_shifts": "The blank only adds HfO₂ to HfO₂, which should shift nothing, yet its vacuum step lies 0.41 ± 0.05 V from that of the stack with no layer, for an unknown cause. So the zero of these shifts is unsure by about that much, and those from the blank were mostly more negative than the measured ones.", "threshold_shift_of_all_cells_V": {"mean": -0.715, "standard_error": 0.075, "cells": 128, "mean_from_the_stack_with_no_layer": -0.305}, "r2SCAN": {"vacuum_step_hafnia_less_silica_eV": -1.017, "slab_gap_eV": 4.055, "highest_filled_state_shares": {"Si": 0.0, "O": 0.93, "Hf": 0.01, "Ho": 0.05}, "lowest_empty_state_shares": {"Si": 0.0, "O": 0.42, "Hf": 0.57, "Ho": 0.01}, "threshold_shift_V": -0.298, "largest_force_left_eV_per_angstrom": 0.081, "dopants": {"Ho": {"effective_coordination_number": 5.07, "oxygen_bond_angstrom": 2.245, "share_of_its_oxygens_on_Si": 0.46, "share_of_its_oxygens_on_Hf": 0.44}}, "Si_O_Si_bridges": 40, "oxygens_on_one_Si": 16, "O_O_bonds": 0}, "structure_from_the_learned_potentials": {"cell_angstrom": [10.5, 10.5, 30.0], "elements": "Si Si Si Si O Si O O O O O O O O Si O Si O O O O Si Si O Si O Si Si O Si O Si O O Si O O Si Si O Si O O O Si O Si O O O O O O O O Si O O O Si O O O O O O Si O O O Si O O O O Hf Hf Hf O O Hf O Hf O Hf O O Hf O O Hf Hf O O Hf Hf O O Hf Hf O O O O Hf O O Hf O Hf O O Hf O O O O O O O Hf O O O O Hf Hf O O O O O Hf Hf O O O O O O O O Hf Hf O Ho O O O O Ho O O Ho O Ho O O Ho Ho O Ho O Ho Ho O O Ho O O O Ho O Ho", "tags": "101101010100101010011001100100000010100100011100110111110010110101011110122222222111122111122121111111221112212121212212111211212211122212122222111111111111111111111111111111", "positions_angstrom": [[5.683, 0.865, 10.068], [0.029, 0.477, 6.042], [5.951, 4.854, 13.154], [1.388, 0.997, 9.728], [0.359, 4.674, 5.402], [9.546, 2.664, 10.77], [9.82, 3.483, 7.424], [9.032, 1.405, 11.621], [0.684, 6.24, 7.612], [8.69, 9.343, 12.343], [0.181, 1.954, 5.39], [3.672, 9.9, 7.694], [10.344, 7.637, 9.781], [10.15, 7.222, 5.413], [4.728, 3.811, 9.32], [7.643, 7.976, 5.491], [10.294, 6.261, 8.978], [6.54, 6.491, 7.289], [8.519, 3.264, 5.122], [5.379, 2.468, 10.002], [1.926, 4.801, 12.195], [5.299, 6.483, 8.301], [2.772, 0.63, 7.092], [5.992, 3.183, 19.223], [8.277, 10.478, 11.294], [7.267, 3.893, 7.344], [9.726, 9.904, 8.562], [3.218, 5.405, 11.287], [4.418, 3.445, 7.793], [9.18, 8.419, 5.918], [9.658, 9.838, 5.242], [4.358, 3.107, 6.222], [4.987, 6.878, 5.21], [2.139, 1.494, 8.32], [1.371, 4.318, 16.45], [1.559, 10.446, 6.25], [2.836, 6.915, 10.97], [0.732, 6.16, 5.982], [6.57, 6.749, 5.701], [5.556, 5.252, 9.351], [3.713, 6.039, 5.873], [9.44, 8.628, 7.537], [3.912, 6.239, 7.477], [1.893, 0.52, 11.191], [4.812, 9.579, 8.79], [4.381, 10.325, 10.212], [8.556, 4.02, 8.299], [9.779, 0.637, 7.486], [6.711, 0.47, 11.244], [10.361, 6.485, 12.389], [2.232, 6.563, 5.48], [0.365, 2.231, 9.963], [6.817, 3.58, 12.785], [10.247, 1.516, 14.152], [8.454, 3.208, 9.702], [0.38, 5.164, 11.656], [7.074, 5.351, 5.051], [8.817, 5.601, 8.622], [9.937, 3.81, 11.937], [9.993, 3.36, 5.813], [0.471, 5.184, 10.044], [5.168, 8.003, 8.927], [3.708, 4.437, 5.525], [0.706, 10.023, 9.296], [3.584, 1.677, 6.134], [4.464, 5.149, 12.378], [7.146, 3.866, 5.719], [3.405, 4.26, 10.147], [6.074, 0.149, 8.611], [8.656, 10.096, 9.742], [1.171, 8.891, 14.959], [5.812, 2.971, 5.489], [1.819, 7.882, 19.027], [0.665, 6.693, 24.897], [7.668, 6.692, 24.889], [4.168, 0.074, 23.419], [5.917, 2.738, 24.519], [7.667, 0.076, 23.421], [5.917, 4.209, 23.127], [9.42, 6.737, 22.934], [9.416, 2.738, 24.526], [7.792, 2.294, 15.261], [4.448, 9.586, 19.616], [4.061, 5.531, 21.312], [0.648, 9.48, 19.801], [5.919, 6.736, 22.934], [9.418, 4.209, 23.135], [4.196, 4.11, 19.664], [9.761, 0.457, 19.283], [5.616, 5.629, 19.291], [6.528, 5.978, 15.758], [7.668, 5.324, 23.416], [7.663, 3.886, 24.947], [0.602, 5.514, 21.156], [0.668, 5.326, 23.422], [7.58, 4.473, 19.349], [3.206, 2.465, 18.964], [6.233, 8.435, 19.76], [0.499, 4.254, 19.134], [2.542, 1.6, 20.752], [0.85, 2.833, 20.583], [0.937, 4.017, 14.923], [2.414, 1.489, 22.937], [2.416, 9.462, 23.135], [9.459, 1.827, 20.754], [0.734, 0.358, 21.339], [7.721, 3.033, 21.053], [0.665, 0.076, 23.422], [5.919, 1.486, 22.936], [5.692, 6.852, 20.822], [2.414, 6.74, 22.938], [4.231, 2.871, 21.228], [4.167, 5.324, 23.418], [2.398, 0.041, 19.343], [4.169, 6.691, 24.892], [9.231, 3.204, 19.127], [9.416, 9.46, 23.13], [4.168, 3.883, 24.945], [4.165, 0.304, 21.299], [5.918, 9.458, 23.13], [6.059, 1.82, 20.841], [9.459, 5.694, 19.162], [4.752, 0.942, 16.146], [0.667, 1.443, 24.897], [9.383, 8.313, 19.386], [9.562, 6.861, 20.806], [2.417, 2.738, 24.522], [7.75, 0.46, 21.223], [7.666, 9.134, 24.947], [0.664, 9.136, 24.948], [3.951, 8.005, 20.811], [2.495, 5.291, 19.244], [2.298, 6.789, 20.739], [2.416, 7.988, 24.523], [4.168, 9.133, 24.946], [0.668, 3.886, 24.949], [4.022, 9.258, 17.693], [7.668, 1.443, 24.896], [0.68, 8.094, 21.278], [4.166, 1.441, 24.891], [2.417, 4.21, 23.133], [9.417, 1.489, 22.94], [5.918, 7.986, 24.519], [9.416, 7.987, 24.52], [6.709, 6.255, 13.447], [7.798, 9.916, 19.132], [7.514, 7.706, 15.639], [1.989, 7.652, 15.553], [3.401, 2.258, 13.892], [0.622, 5.55, 17.222], [3.089, 4.297, 14.189], [8.86, 5.584, 15.056], [5.008, 7.056, 16.316], [8.668, 7.43, 13.637], [10.049, 8.607, 15.209], [8.653, 0.26, 15.187], [1.119, 3.109, 17.497], [1.386, 9.148, 13.332], [2.966, 0.91, 17.209], [5.781, 1.879, 14.471], [5.829, 0.515, 19.309], [9.199, 3.48, 14.227], [7.665, 10.041, 17.04], [1.254, 8.468, 11.187], [9.296, 6.727, 16.921], [7.507, 5.362, 17.422], [1.689, 10.336, 15.601], [2.999, 6.983, 17.258], [5.354, 4.495, 14.692], [2.94, 4.785, 16.349], [6.66, 10.398, 14.408], [1.666, 0.94, 13.471], [7.643, 5.905, 21.074], [5.802, 9.359, 16.155]]}, "structure_after_r2SCAN": {"cell_angstrom": [10.5, 10.5, 30.0], "elements": "Si Si Si Si O Si O O O O O O O O Si O Si O O O O Si Si O Si O Si Si O Si O Si O O Si O O Si Si O Si O O O Si O Si O O O O O O O O Si O O O Si O O O O O O Si O O O Si O O O O Hf Hf Hf O O Hf O Hf O Hf O O Hf O O Hf Hf O O Hf Hf O O Hf Hf O O O O Hf O O Hf O Hf O O Hf O O O O O O O Hf O O O O Hf Hf O O O O O Hf Hf O O O O O O O O Hf Hf O Ho O O O O Ho O O Ho O Ho O O Ho Ho O Ho O Ho Ho O O Ho O O O Ho O Ho", "tags": "101101010100101010011001100100000010100100011100110111110010110101011110122222222111122111122121111111221112212121212212111211212211122212122222111111111111111111111111111111", "positions_angstrom": [[5.652, 0.891, 10.043], [0.029, 0.477, 6.042], [5.939, 4.837, 12.942], [1.373, 1.029, 9.711], [0.359, 4.674, 5.402], [9.523, 2.68, 10.74], [9.82, 3.483, 7.424], [9.023, 1.422, 11.59], [0.684, 6.24, 7.612], [8.61, 9.427, 12.391], [0.181, 1.954, 5.39], [3.672, 9.9, 7.694], [10.323, 7.657, 9.747], [10.15, 7.222, 5.413], [4.694, 3.824, 9.307], [7.643, 7.976, 5.491], [10.285, 6.271, 8.963], [6.54, 6.491, 7.289], [8.519, 3.264, 5.122], [5.311, 2.482, 10.009], [1.918, 4.833, 12.102], [5.299, 6.483, 8.301], [2.772, 0.63, 7.092], [5.872, 3.242, 18.864], [8.245, 10.511, 11.275], [7.267, 3.893, 7.344], [9.726, 9.904, 8.562], [3.176, 5.428, 11.162], [4.418, 3.445, 7.793], [9.18, 8.419, 5.918], [9.658, 9.838, 5.242], [4.358, 3.107, 6.222], [4.987, 6.878, 5.21], [2.139, 1.494, 8.32], [1.264, 4.434, 16.148], [1.559, 10.446, 6.25], [2.825, 6.942, 10.842], [0.732, 6.16, 5.982], [6.57, 6.749, 5.701], [5.54, 5.255, 9.357], [3.713, 6.039, 5.873], [9.44, 8.628, 7.537], [3.912, 6.239, 7.477], [1.915, 0.585, 11.151], [4.817, 9.584, 8.784], [4.387, 10.314, 10.21], [8.556, 4.02, 8.299], [9.779, 0.637, 7.486], [6.7, 0.535, 11.199], [10.361, 6.524, 12.29], [2.232, 6.563, 5.48], [0.329, 2.248, 9.918], [6.814, 3.572, 12.584], [10.181, 1.529, 14.055], [8.413, 3.206, 9.689], [0.369, 5.18, 11.61], [7.074, 5.351, 5.051], [8.817, 5.601, 8.622], [9.918, 3.832, 11.887], [9.993, 3.36, 5.813], [0.467, 5.186, 10.001], [5.186, 8.013, 8.912], [3.708, 4.437, 5.525], [0.703, 10.038, 9.291], [3.584, 1.677, 6.134], [4.439, 5.135, 12.202], [7.146, 3.866, 5.719], [3.321, 4.276, 10.028], [6.052, 0.182, 8.586], [8.648, 10.08, 9.741], [1.095, 8.872, 14.748], [5.812, 2.971, 5.489], [1.701, 7.945, 18.669], [0.548, 6.789, 24.524], [7.551, 6.788, 24.516], [4.051, 0.17, 23.046], [5.8, 2.834, 24.146], [7.55, 0.172, 23.048], [5.8, 4.305, 22.754], [9.302, 6.833, 22.561], [9.299, 2.834, 24.153], [7.696, 2.217, 15.021], [4.354, 9.642, 19.269], [3.95, 5.605, 20.944], [0.53, 9.546, 19.428], [5.802, 6.832, 22.561], [9.301, 4.305, 22.762], [4.07, 4.169, 19.288], [9.634, 0.513, 18.922], [5.483, 5.695, 18.922], [6.453, 6.013, 15.497], [7.551, 5.42, 23.043], [7.546, 3.982, 24.574], [0.486, 5.604, 20.805], [0.551, 5.422, 23.049], [7.468, 4.515, 19.038], [3.076, 2.521, 18.584], [6.141, 8.496, 19.404], [0.385, 4.326, 18.813], [2.42, 1.67, 20.381], [0.734, 2.905, 20.242], [0.876, 4.105, 14.619], [2.297, 1.585, 22.564], [2.299, 9.558, 22.762], [9.341, 1.885, 20.389], [0.616, 0.434, 20.961], [7.587, 3.09, 20.704], [0.548, 0.172, 23.049], [5.802, 1.582, 22.563], [5.58, 6.909, 20.449], [2.296, 6.836, 22.565], [4.093, 2.944, 20.854], [4.05, 5.42, 23.045], [2.298, 0.092, 18.988], [4.052, 6.787, 24.519], [9.116, 3.264, 18.796], [9.299, 9.556, 22.757], [4.051, 3.979, 24.572], [4.064, 0.385, 20.925], [5.801, 9.554, 22.757], [5.928, 1.873, 20.466], [9.353, 5.752, 18.825], [4.726, 0.918, 15.926], [0.55, 1.539, 24.524], [9.261, 8.362, 18.99], [9.445, 6.941, 20.446], [2.3, 2.834, 24.149], [7.632, 0.521, 20.85], [7.549, 9.23, 24.574], [0.547, 9.232, 24.575], [3.843, 8.068, 20.439], [2.375, 5.363, 18.904], [2.187, 6.864, 20.379], [2.299, 8.084, 24.15], [4.051, 9.229, 24.573], [0.55, 3.982, 24.576], [3.907, 9.275, 17.363], [7.55, 1.539, 24.523], [0.555, 8.18, 20.91], [4.049, 1.537, 24.518], [2.3, 4.306, 22.76], [9.3, 1.585, 22.567], [5.801, 8.082, 24.146], [9.299, 8.083, 24.147], [6.682, 6.247, 13.2], [7.687, 9.972, 18.774], [7.444, 7.734, 15.351], [2.009, 7.657, 15.213], [3.305, 2.251, 13.82], [0.549, 5.696, 16.894], [3.078, 4.296, 14.008], [8.781, 5.578, 14.853], [4.928, 7.088, 16.026], [8.633, 7.378, 13.467], [10.0, 8.546, 15.07], [8.522, 0.194, 14.836], [0.941, 3.224, 17.17], [1.23, 9.202, 13.135], [2.906, 0.904, 16.9], [5.701, 1.861, 14.283], [5.727, 0.568, 18.928], [9.123, 3.459, 14.106], [7.567, 10.021, 16.697], [1.289, 8.48, 11.082], [9.19, 6.814, 16.703], [7.414, 5.425, 17.149], [1.616, 10.313, 15.394], [2.926, 7.027, 16.965], [5.327, 4.483, 14.475], [2.859, 4.839, 16.106], [6.499, 10.393, 14.116], [1.575, 0.967, 13.374], [7.528, 5.966, 20.721], [5.704, 9.354, 15.851]]}, "notes_on_the_results": {"known_limit": "Where our DFT code holds a lanthanide's 4f shell in the core, it uses pslibrary's PAW files with an added f projector. That projector was set by agreement with VASP, so a repeat in VASP isn't wholly independent. "}, "run_times": ["melt and quench of 2 cells with the learned potential PET-MAD, 64 runs (174 atoms): 2,765 to 5,926 s each on 4 vCPUs (AMD EPYC, Intel Xeon).", "r²SCAN relaxation in our DFT code, 128 runs (174 atoms): 174 to 1,104 s each on 16 vCPUs (AMD EPYC, Intel Xeon).", "HSE06 single point in our DFT code, 4 runs (174 atoms): 585 to 1,023 s each on 16 vCPUs (AMD EPYC, Intel Xeon)."]}